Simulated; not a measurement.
{"formula": "Ta2Fe3Ir", "space_group": "P6_3/mmc", "property": "optical response and colour of a metal", "method": {"name": "r²SCAN", "program": "dft", "known_error": "In our tests on 21 metals, its reflectance near 633 nm missed the measured one by 4 percentage points in the median, but by 19 to 28 in copper, TiN and AuAl₂, and in an earlier test by 38 in VN."}, "notes": ["The spectrum is that of independent particles, without local fields or spin–orbit coupling. The free electrons' damping isn't calculated, but taken as 0.1 eV. The transitions between bands are smeared by 0.1 eV, and their lifetimes, which would smooth peaks and dips, are left out.", "A reflectance is a flat surface's at normal incidence, and the colour is that of its mirror reflection in daylight. They and ε are means over polarisations. The film is free-standing and has that mean ε, and the sunlight is AM1.5G. The sphere is far smaller than the wavelength, and a value for a range is a mean over photon energy.", "These are the figures of the magnetic order that is given, and can change much with that order. The plasma energy and colour can be far off if the moments are false.", "The lowest plasmon is taken as the first energy at which ε₁ rises through zero with an ε₂ under 2, or under 5 if that zero is sharp. The strongest peak of energy loss can lie far higher. Over 8 eV ε₁ often grazes zero, so the plasmon can be many eV wide, and another zero could have counted. Its energy hasn't been tested against measurement.", "The remaining notes are on the crystal's structure and ground state.", "r²SCAN puts the magnetic metals Cr, Fe and Co too low in energy beside many of their compounds, so one that has been made can seem unstable, most of all where that element is among its competing phases.", "r²SCAN can give a metal moments that are too large, or that the real one lacks, and can choose the wrong order."], "structure": {"cell": {"a": 4.898, "c": 8.146}, "sites": [["Ta", "4f", "1/3", "2/3", 0.0579], ["Fe", "6h", 0.8265, 0.653, 0.25], ["Ir", "2a", 0, 0, 0]], "relaxed_in": "r²SCAN", "starting_structure": "a calculated one from the Alexandria database"}, "values": {"unscreened_plasma_energy_of_free_electrons_eV": 2.3, "polarisation_of_plasmon_and_onset": "none, as they are those of the mean ε", "lowest_plasmon_eV": 20.93, "interband_onset_eV": null, "reflectance_percent": {"450 nm": 53, "550 nm": 60, "633 nm": 60, "650 nm": 60}, "permittivity_at_633_nm": {"ε1": -0.69, "ε2": 29}, "interband_ε2": {"0.5 eV": 125, "0.75 eV": 89, "1 eV": 53, "1.25 eV": 43, "1.5 eV": 34, "2 eV": 29, "3 eV": 17, "5 eV": 11}, "plasmonic_quality_−ε1/ε2_at_633_nm": 0.02, "colour_CIELAB": {"L*": 82, "a*": -2, "b*": 6, "C*": 6}, "sunlight_absorbed_by_an_opaque_piece_percent": 37, "daylight_through_a_10_nm_film_percent": 17, "width_of_hyperbolic_range_eV": 0.0, "absorption_of_a_small_sphere_in_water_um2_per_um3": {"400 to 700 nm": 12, "700 to 1350 nm": 3.9}, "mean_interband_ε2_from_800_to_2500_nm": 64}, "ground_state": {"method": "r²SCAN", "program": "dft", "energy_above_hull_meV_per_atom": 51, "magnetic_order": "antiferromagnetic"}, "notes_on_the_results": {"notes": ["The mean ε₁ first rises through zero at 3.05 eV, but with an ε₂ of 17 that is too damped to count as a plasmon. The lowest zero that is sharp, or has little loss, is the plasmon at 20.93 eV.", "The mean ε₂ of the transitions between bands is already over 1 at 0.3 eV, the lowest energy that is looked at, so no onset is given. A clear window, in which it stays under 1 just above the plasmon, is looked for only where the plasmon lies under 5 eV.", "At 633 nm, by axis, ε is −2.3 + 30i across c and 2.5 + 27i along c. Depending on the polarisation, it reflects 61% across c and 57% along c, a contrast of 4 points.", "The absorption of a small sphere of it in water has no strong, clear peak between 0.5 and 5 eV, but rises to 49 μm² per μm³ by 5 eV. The sphere's plasmon needs ε₁ near −3.5 and a small ε₂.", "From 1.78 eV to 2.09 eV, ε₁ is negative for one polarisation and positive for another, and that is the widest of several such stretches. But to count as hyperbolic it has to be larger in size than ε₂ in both, and no such range is 0.05 eV wide. Within that stretch it comes nearest at 1.97 eV, where ε is −2.4 + 30i across c and 2.3 + 27i along c."]}, "run_times": {"this_property": ["r²SCAN single point with independent-particle optics (12 atoms, 600 k-points, 205 bands, k·p interpolation between the k-points, spin-polarised): 2.0 min on 16 vCPUs (AMD EPYC)."]}}